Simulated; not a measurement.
{"material": "amorphous Hf₂Y₂O₇ on Ga₂AsSb", "family": "amorphous insulators on silicon, germanium and other cubic channels", "design": {"channel": "Ga2AsSb", "host": "Y", "guest": "Hf", "share": 0.5, "nitrogen": 0}, "what": "one cell of amorphous Hf₂Y₂O₇", "formula": "Hf18Y18O63", "method": "Quenched from the melt with the learned potential PET-MAD, which also gave the vibrations, and relaxed with its cell in r²SCAN (our DFT code). The gap with vibrations is from one snapshot, so its difference from the gap at rest is noisy. A gap is at Γ. It passes over one filled level for every 20 anions, and up to as many empty ones that are spread over fewer than ten atoms. The optical permittivity is from r²SCAN in VASP.", "check_against_measurements": {"summary": "This method failed its check, against internal photoemission from one group on 12 channels and photoemission from seven groups on silicon. Between channels, a change in the insulator's conduction edge over the channel's valence edge was 0.68 eV off (root mean square), where 0.5 was allowed and predicting no change gives 0.70. A change of insulator was 0.69 eV off for electrons, against 0.64, and 0.87 for holes, against 0.92. Without silica, both were about twice as far off as predicting no change. Against internal photoemission, the conduction edges of insulators other than silica lay 0.5 eV too low on silicon, on average, and 0.5 eV too high on germanium. Barriers for holes were 0.7 eV too high on average, and Al₂O₃'s and HfO₂'s on silicon 0.9 to 2.3 eV too high. Nine of the alloy channels weren't compared, SiGe among them. The channel's gap, which the barrier for electrons subtracts, is unchecked, as are the density, the permittivity and the bonds.", "properties": {}}, "caveats": ["By our own rule, a cell is partly crystallised if its cations' strongest Bragg peak is over half a perfect crystal's. Glassy ones have 0.15 to 0.4 of it, and some lie between.", "The hybrid's gaps of these glasses can miss those of real films by about 2 eV either way. Silica's is 9.9 eV against a measured 8.9 (Afanas'ev and Stesmans, 2000)."], "quench_ps": 14.1, "partly_crystallised": false, "density_g_cm3": 7.103, "optical_permittivity_zz": 3.992, "gap_ev": {"r2scan": 4.504, "hse06": 5.541, "dielectric_dependent_pbe0": 6.298, "dielectric_dependent_pbe0_with_vibrations": 6.254}, "cations": {"Hf": {"anions_around": 6.222, "median_bond_angstrom": 2.11}, "Y": {"anions_around": 6.833, "median_bond_angstrom": 2.317}}, "largest_force_left_ev_angstrom": 0.023, "structure_from_learned_potential": {"lattice_angstrom": [[11.108, 0.0, 0.0], [0.0, 11.108, 0.0], [0.0, 0.0, 11.108]], "sites_fractional": [["Hf", 0.2697, 0.5017, 0.2745], ["O", 0.8434, 0.54, 0.6213], ["O", 0.0125, 0.2133, 0.7897], ["Y", 0.2307, 0.2524, 0.0999], ["Hf", 0.2776, 0.8282, 0.6814], ["Y", 0.8211, 0.1332, 0.7037], ["Y", 0.51, 0.4766, 0.4829], ["Hf", 0.2199, 0.5584, 0.6061], ["O", 0.8228, 0.313, 0.5704], ["O", 0.1726, 0.0825, 0.0132], ["O", 0.5979, 0.8085, 0.6012], ["Y", 0.1113, 0.0761, 0.6718], ["O", 0.655, 0.5163, 0.8493], ["O", 0.246, 0.3364, 0.9084], ["O", 0.9709, 0.9514, 0.0647], ["Y", 0.8147, 0.0022, 0.1846], ["Y", 0.827, 0.8677, 0.8782], ["O", 0.375, 0.6507, 0.3297], ["Hf", 0.026, 0.6347, 0.074], ["Y", 0.6378, 0.1574, 0.9558], ["O", 0.6675, 0.0974, 0.5722], ["O", 0.0558, 0.153, 0.217], ["O", 0.4544, 0.8938, 0.0915], ["O", 0.399, 0.5175, 0.8095], ["Y", 0.239, 0.2934, 0.4792], ["Hf", 0.4807, 0.7656, 0.4573], ["O", 0.698, 0.0144, 0.8147], ["O", 0.6145, 0.6579, 0.4094], ["Y", 0.3355, 0.9799, 0.935], ["Hf", 0.7443, 0.6986, 0.5735], ["Hf", 0.3296, 0.7724, 0.1782], ["O", 0.1091, 0.5414, 0.9326], ["O", 0.2079, 0.6276, 0.1452], ["O", 0.2183, 0.8585, 0.0651], ["Hf", 0.9924, 0.1096, 0.9564], ["Hf", 0.6825, 0.2329, 0.453], ["O", 0.6359, 0.3878, 0.3603], ["Hf", 0.4799, 0.0444, 0.2114], ["O", 0.5829, 0.3324, 0.5979], ["O", 0.893, 0.4819, 0.3542], ["Hf", 0.9671, 0.4527, 0.5089], ["O", 0.1932, 0.8438, 0.3011], ["O", 0.6345, 0.0442, 0.1234], ["O", 0.6468, 0.7736, 0.9069], ["O", 0.3929, 0.9262, 0.5517], ["Y", 0.5475, 0.9915, 0.6904], ["Y", 0.3044, 0.5326, 0.9741], ["O", 0.0466, 0.6286, 0.5477], ["O", 0.7267, 0.8186, 0.1777], ["O", 0.3794, 0.374, 0.3545], ["O", 0.9823, 0.9571, 0.3152], ["O", 0.9019, 0.5042, 0.1044], ["Y", 0.525, 0.3326, 0.2056], ["O", 0.1826, 0.6865, 0.7359], ["O", 0.7191, 0.2745, 0.811], ["Y", 0.5272, 0.6594, 0.7797], ["Hf", 0.9873, 0.1205, 0.4023], ["O", 0.1764, 0.489, 0.437], ["O", 0.2122, 0.9564, 0.7844], ["O", 0.3428, 0.4239, 0.594], ["O", 0.1396, 0.3925, 0.2134], ["O", 0.4608, 0.1198, 0.8328], ["O", 0.3617, 0.4221, 0.1277], ["O", 0.9748, 0.7059, 0.2303], ["O", 0.4357, 0.8853, 0.3245], ["O", 0.3698, 0.6794, 0.5776], ["Y", 0.0268, 0.7778, 0.4105], ["O", 0.0362, 0.2959, 0.437], ["Hf", 0.0618, 0.3733, 0.8611], ["Hf", 0.2732, 0.9626, 0.4157], ["O", 0.0256, 0.288, 0.0183], ["Hf", 0.7538, 0.4693, 0.9884], ["O", 0.258, 0.2075, 0.6561], ["Hf", 0.1179, 0.9757, 0.1711], ["O", 0.6166, 0.5674, 0.6287], ["O", 0.8361, 0.7474, 0.4327], ["O", 0.4214, 0.8425, 0.7955], ["Y", 0.7881, 0.6371, 0.269], ["O", 0.4323, 0.1776, 0.0964], ["O", 0.8917, 0.4567, 0.8504], ["Y", 0.3833, 0.3085, 0.7589], ["O", 0.1716, 0.103, 0.4592], ["O", 0.4317, 0.6701, 0.0595], ["O", 0.9411, 0.7167, 0.942], ["O", 0.2868, 0.0553, 0.2481], ["O", 0.5486, 0.1603, 0.3343], ["O", 0.8405, 0.7662, 0.7102], ["O", 0.0932, 0.4456, 0.6842], ["Hf", 0.5959, 0.757, 0.0695], ["O", 0.9515, 0.0036, 0.8128], ["O", 0.6688, 0.3332, 0.064], ["Hf", 0.7183, 0.417, 0.6985], ["O", 0.9456, 0.0648, 0.5634], ["O", 0.6726, 0.5911, 0.1026], ["Y", 0.9566, 0.3377, 0.2157], ["O", 0.1612, 0.8792, 0.5415], ["O", 0.8286, 0.1267, 0.0215], ["Y", 0.9813, 0.6293, 0.7606], ["O", 0.8226, 0.1736, 0.3332]]}, "structure_after_r2scan": {"lattice_angstrom": [[10.986, -0.154, -0.044], [-0.154, 11.286, -0.094], [-0.044, -0.094, 10.979]], "sites_fractional": [["Hf", 0.2695, 0.5015, 0.276], ["O", 0.8473, 0.5409, 0.6174], ["O", 0.0105, 0.2136, 0.7887], ["Y", 0.2275, 0.2558, 0.0975], ["Hf", 0.2767, 0.8302, 0.6827], ["Y", 0.8217, 0.1353, 0.7045], ["Y", 0.5154, 0.4741, 0.4818], ["Hf", 0.2352, 0.5542, 0.6243], ["O", 0.8249, 0.3132, 0.5728], ["O", 0.172, 0.082, 0.0124], ["O", 0.601, 0.804, 0.6051], ["Y", 0.1109, 0.0729, 0.6728], ["O", 0.6328, 0.5046, 0.8508], ["O", 0.2463, 0.3404, 0.9039], ["O", 0.9631, 0.9532, 0.0591], ["Y", 0.8134, 0.0049, 0.1868], ["Y", 0.8342, 0.8666, 0.8802], ["O", 0.3749, 0.6551, 0.327], ["Hf", 0.0232, 0.6311, 0.0748], ["Y", 0.6399, 0.1571, 0.9569], ["O", 0.6657, 0.0976, 0.5724], ["O", 0.0536, 0.1512, 0.2125], ["O", 0.4547, 0.8916, 0.0898], ["O", 0.3671, 0.5394, 0.7889], ["Y", 0.2403, 0.2942, 0.4784], ["Hf", 0.4816, 0.7645, 0.4544], ["O", 0.7024, 0.014, 0.8202], ["O", 0.6142, 0.654, 0.4104], ["Y", 0.3377, 0.9836, 0.9376], ["Hf", 0.7469, 0.6961, 0.5747], ["Hf", 0.3274, 0.7735, 0.1761], ["O", 0.105, 0.5405, 0.9305], ["O", 0.2061, 0.6246, 0.1453], ["O", 0.2135, 0.8568, 0.0643], ["Hf", 0.992, 0.1134, 0.9591], ["Hf", 0.6829, 0.2332, 0.4559], ["O", 0.6404, 0.3849, 0.3591], ["Hf", 0.4783, 0.0437, 0.2121], ["O", 0.5849, 0.3312, 0.5966], ["O", 0.8975, 0.4823, 0.3513], ["Hf", 0.9759, 0.4564, 0.5065], ["O", 0.1931, 0.8436, 0.302], ["O", 0.6341, 0.0461, 0.1248], ["O", 0.6505, 0.7696, 0.9037], ["O", 0.3961, 0.9229, 0.5524], ["Y", 0.55, 0.9874, 0.6937], ["Y", 0.3013, 0.5332, 0.9727], ["O", 0.0561, 0.6293, 0.548], ["O", 0.7247, 0.8201, 0.18], ["O", 0.38, 0.3751, 0.3519], ["O", 0.9839, 0.9574, 0.3144], ["O", 0.897, 0.5011, 0.1032], ["Y", 0.5216, 0.328, 0.2063], ["O", 0.1823, 0.6916, 0.7413], ["O", 0.7179, 0.2741, 0.8117], ["Y", 0.5228, 0.6631, 0.774], ["Hf", 0.9896, 0.1219, 0.4006], ["O", 0.1857, 0.4877, 0.445], ["O", 0.2149, 0.9583, 0.7847], ["O", 0.3522, 0.4174, 0.5952], ["O", 0.1372, 0.3914, 0.2161], ["O", 0.4634, 0.1187, 0.8313], ["O", 0.3628, 0.4235, 0.1263], ["O", 0.9744, 0.7065, 0.2299], ["O", 0.4374, 0.8864, 0.3241], ["O", 0.3723, 0.6817, 0.5782], ["Y", 0.029, 0.7771, 0.4151], ["O", 0.0375, 0.2968, 0.4354], ["Hf", 0.0578, 0.374, 0.8581], ["Hf", 0.2746, 0.9638, 0.4173], ["O", 0.031, 0.2905, 0.0179], ["Hf", 0.7441, 0.4691, 0.987], ["O", 0.2601, 0.206, 0.6572], ["Hf", 0.1151, 0.9735, 0.1696], ["O", 0.6209, 0.5652, 0.6318], ["O", 0.8373, 0.7471, 0.433], ["O", 0.4231, 0.8458, 0.7975], ["Y", 0.7876, 0.6348, 0.269], ["O", 0.4294, 0.1724, 0.0947], ["O", 0.8822, 0.4559, 0.8448], ["Y", 0.389, 0.3032, 0.7579], ["O", 0.1736, 0.1035, 0.4575], ["O", 0.4283, 0.671, 0.0545], ["O", 0.9402, 0.7139, 0.9442], ["O", 0.2853, 0.0507, 0.2475], ["O", 0.5432, 0.1606, 0.3382], ["O", 0.8488, 0.7657, 0.7101], ["O", 0.093, 0.4453, 0.685], ["Hf", 0.5959, 0.7561, 0.0674], ["O", 0.9533, 0.0068, 0.8119], ["O", 0.6657, 0.3337, 0.066], ["Hf", 0.7231, 0.4171, 0.7007], ["O", 0.9439, 0.0676, 0.5616], ["O", 0.6693, 0.5931, 0.1001], ["Y", 0.9491, 0.3331, 0.2129], ["O", 0.1595, 0.8859, 0.5443], ["O", 0.8322, 0.1389, 0.0322], ["Y", 0.9848, 0.6295, 0.7602], ["O", 0.8221, 0.1727, 0.3333]]}, "run_times": ["r²SCAN and HSE06 on the channel's crystal in our DFT code (8 atoms): 91 s on 16 vCPUs (AMD EPYC).", "melt, quench and vibrations of the glass with PET-MAD, 6 runs (99 atoms): 831 to 927 s each on 4 vCPUs (Intel Xeon).", "r²SCAN relaxation of the glass in our DFT code, 6 runs (99 atoms): 112 to 301 s each on 16 vCPUs (AMD EPYC, Intel Xeon).", "levels of the glass in our DFT code, once with HSE06 and twice with dielectric-dependent PBE0, 6 runs (99 atoms): 342 to 863 s each on 16 vCPUs (AMD EPYC, Intel Xeon).", "melt and quench of the insulator on the channel with PET-MAD, 10 runs (232 atoms): 831 to 1,155 s each on 16 vCPUs (Intel Xeon).", "r²SCAN relaxation of the stack in our DFT code, 10 runs (232 atoms): 315 to 903 s each on 16 vCPUs (AMD EPYC, Intel Xeon)."]}